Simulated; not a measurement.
{"formula": "BaNiCuSb2", "space_group": "I-4m2", "property": "relaxed structure and formation energy", "method": {"name": "r²SCAN", "program": "dft", "known_error": "On compounds other than oxides and halides in our tests, it missed measured formation enthalpies by 0.06 eV per atom and volumes by 1.6% on average. Its competing phases and elements may have used any of our builds. Put on one zero, their energies agreed within 0.13 meV per atom in nine of ten, but about one magnetic run in fifty ended in another state."}, "notes": ["A learned potential took the relaxation's first steps, and DFT finished it. No distortion of lower symmetry was looked for, except any that an order of spins or orbitals brings, so the crystal may be unstable against one.", "The values with spin–orbit coupling rest on a further run, with no atom moved. All the others leave it out.", "The hull is built from a list of measured and predicted phases of these elements, in the same method. Most of those were relaxed by a learned potential and then loosely by DFT, which in a few left the potential's cell as it was.", "In our tests the cohesive energies of 22 transition metals missed by 0.4 eV per atom on average, and a compound carries its elements' errors in proportion.", "The states at the Fermi level are averaged over about 0.1 eV.", "Our list of phases has no other structure of this formula, so none was compared."], "structure": {"cell": {"a": 4.562, "c": 11.212}, "sites": [["Ba", "2a", 0, 0, 0], ["Ni", "2c", 0, 0.5, 0.25], ["Cu", "2d", 0, 0.5, 0.75], ["Sb", "4e", 0, 0, 0.3586]], "relaxed_in": "r²SCAN", "before_relaxation": {"source": "a calculated one from the Alexandria database", "space_group": "I-4m2", "cell": {"a": 4.6, "c": 11.233}, "sites": [["Ba", "2a", 0, 0, 0], ["Ni", "2c", 0, 0.5, 0.25], ["Cu", "2d", 0, 0.5, 0.75], ["Sb", "4e", 0, 0, 0.3595]]}}, "values": {"formation_energy_eV_per_atom": -0.539, "energy_above_hull_meV_per_atom": 68, "cohesive_energy_eV_per_atom": 3.67, "band_gap_eV": 0.0, "states_at_fermi_level_per_eV_per_atom": 0.37, "unenhanced_sommerfeld_coefficient_mJ_per_K2_per_mol_of_atoms": 0.88, "density_g_per_cm3": 7.16, "volume_Å3_per_atom": 23.34, "magnetic_order": "none", "formation_energy_with_spin_orbit_eV_per_atom": -0.538, "band_gap_with_spin_orbit_eV": 0.0, "states_at_fermi_level_with_spin_orbit_per_eV_per_atom": 0.37, "dimensions_of_bonding": 3, "is_polar": false, "nearest_neighbours_Å": {"Cu–Sb": 2.59, "Ni–Sb": 2.59, "Ba–Sb": 3.59}, "neighbours": {"Ba": "8 Sb at 3.59 Å, 4 Ni at 3.61 Å and 4 Cu at 3.61 Å [2 more Sb at 4.02 Å]", "Ni": "4 Sb at 2.59 Å, 4 Cu at 3.23 Å and 4 Ba at 3.61 Å", "Cu": "4 Sb at 2.59 Å, 4 Ni at 3.23 Å and 4 Ba at 3.61 Å", "Sb": "2 Ni at 2.59 Å, 2 Cu at 2.59 Å, 1 Sb at 3.17 Å and 4 Ba at 3.59 Å [1 more Ba at 4.02 Å]"}, "lowest_mixture_of_other_formulas": [{"formula": "BaCuSb", "space_group": "P6_3/mmc", "share_of_atoms": 0.6, "formation_energy_eV_per_atom": -0.841, "structure_is_from": "the Materials Project"}, {"formula": "NiSb", "space_group": "P6_3/mmc", "share_of_atoms": 0.4, "formation_energy_eV_per_atom": -0.255, "structure_is_from": "the Materials Project"}], "energy_above_that_mixture_meV_per_atom": 68}, "notes_on_the_results": {"notes": ["The formation energy is relative to bcc Ba, ferromagnetic fcc Ni, fcc Cu and rhombohedral Sb.", "No lower state came from starting with parallel or opposed spins."]}, "run_times": {"relaxation_and_ground_state": ["The learned potential PET-OMat, first guess at the structure, which DFT may not use (5 atoms): 10 s on 4 vCPUs (AMD EPYC).", "r²SCAN single point, 9 runs: from 5 s (5 atoms, 75 k-points, spin-polarised) to 31 s (10 atoms, 128 k-points, spin-polarised, light settings) on 4 vCPUs, summing to 1.9 min.", "r²SCAN single point (10 atoms, 144 k-points, spin-polarised, light settings): 14 s on 16 vCPUs (AMD EPYC).", "r²SCAN relaxation (5 atoms, 400 k-points, 4 steps): 9 s on 4 vCPUs (AMD EPYC).", "r²SCAN single point with band energies (5 atoms, 400 k-points, bands at 172 k-points): 16 s on 4 vCPUs (AMD EPYC).", "r²SCAN single point with density of states (5 atoms, 147 k-points, 1,176-point k-mesh for the density of states): 11 s on 4 vCPUs (AMD EPYC).", "r²SCAN+SOC single point with density of states (5 atoms, 147 k-points, 1,176-point k-mesh for the density of states): 17 s on 16 vCPUs (AMD EPYC).", "Together these used 19 vCPU-minutes."]}}